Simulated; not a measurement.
{"formula": "LiClO4", "space_group": "Pnma", "property": "relaxed structure and ground state", "method": {"name": "BLYP", "program": "dft", "in_general": "The crystal is relaxed with density functional theory in a plane-wave PAW code, using BLYP, a GGA functional, with spin. DFT starts from a learned potential's guess (PET-MAD or PET-OMat) where that lies near the starting structure, and from the starting structure too where the guess goes far. A few collinear magnetic orders are tried wherever a moment survives, and the relaxation keeps the starting symmetry unless such an order lowers it. All this is at 0 K, for perfectly ordered crystals, without zero-point energy, spin–orbit coupling, a Hubbard U or long-range dispersion forces."}, "structure": {"cell": {"a": 8.83, "b": 7.158, "c": 5.018}, "sites": [["Li", "4a", 0, 0, 0], ["Cl", "4c", 0.1806, 0.25, 0.4491], ["O", "4c", 0.1216, 0.25, 0.7228], ["O", "4c", 0.3491, 0.25, 0.4534], ["O", "8d", 0.1299, 0.0807, 0.3098]], "relaxed_in": "BLYP", "starting_structure": "a measured one from the Crystallography Open Database", "before_relaxation": {"space_group": "Pnma", "cell": {"a": 8.657, "b": 6.913, "c": 4.832}, "sites": [["Li", "4a", 0, 0, 0], ["Cl", "4c", 0.1826, 0.25, 0.4581], ["O", "4c", 0.129, 0.25, 0.7395], ["O", "4c", 0.3499, 0.25, 0.4533], ["O", "8d", 0.1291, 0.0793, 0.3211]]}}, "values": {"volume_Å3_per_atom": 13.21, "density_g_per_cm3": 2.23, "formation_energy_eV_per_atom": -0.438, "band_gap_eV": 5.47, "least_direct_gap_eV": 5.47, "magnetic_order": "none"}, "measured": ["Measured at an unlisted temperature: a = 8.657 Å, b = 6.913 Å and c = 4.832 Å (Wickleder, Zeitschrift für anorganische und allgemeine Chemie 629, 1466, 2003; COD 1536552). The relaxed volume is 9.7% larger. In the measured cell, the relaxed fractional coordinates put every atom within 0.11 Å of its measured place."], "notes_on_the_results": {"notes": ["Relaxed LiClO₄: space group Pnma, 24 atoms in the primitive cell, 13.21 Å³ per atom, 2.23 g/cm³", "Neighbours: Li has 6 O (2 at 2.02, 2 at 2.24 and 2 at 2.51 Å) [LiO₆ octahedron, uneven bonds, angles 75 to 105°]. Cl has 4 O (3 at 1.47 and 1 at 1.49 Å). O1 has 1 Cl at 1.47 Å and 2 Li at 2.51 Å. O2 has 1 Cl at 1.49 Å and 2 Li at 2.24 Å. O3 has 1 Cl at 1.47 Å and 1 Li at 2.02 Å. The shortest Li–Li distance is 3.58 Å.", "Formation energy: −0.438 eV per atom, from bcc Li (space group Im-3m), Cl₂ molecules and O₂ molecules.", "Magnetism: no moments survive from a start with parallel spins.", "Band gap (BLYP): 5.47 eV, direct, at Γ. The valence bands are as high at a point near k = (0, 0.3, 0), to within 0.01 eV. Here k is in the reciprocal axes of the conventional cell."]}, "run_times": {"this_calculation": ["The learned potential PET-MAD, first guess at the structure, which DFT may not use (24 atoms): 15 s on 4 vCPUs (AMD EPYC).", "BLYP single point, 2 runs (24 atoms): 18 s (36 k-points, spin-polarised) and 28 s (120 k-points) on 4 vCPUs (Intel Xeon).", "BLYP relaxation (24 atoms, 36 k-points, 9 steps): 31 s on 4 vCPUs (Intel Xeon).", "BLYP single point with band energies (24 atoms, 36 k-points, bands at 56 k-points): 9 s on 16 vCPUs (Intel Xeon).", "BLYP single point with band energies (24 atoms, 36 k-points, bands at 12 k-points): 11 s on 4 vCPUs (Intel Xeon).", "Together these used 9.3 vCPU-minutes."]}}